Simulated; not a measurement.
{"formula": "FeV2O6", "space_group": "C2/m", "property": "band gap", "method": {"name": "HSE06, without phonons or spin–orbit coupling", "program": "dft", "known_error": "In our tests on 44 magnetic insulators of 3d metals, HSE06 missed the measured gap, mostly an edge of absorption, by 0.7 eV on average, and was usually too wide."}, "notes": ["Whether the gap is direct is judged in the zone of the magnetic cell, which is twice as large as the crystal's primitive cell and folds its bands.", "The remaining notes are on the crystal's structure and ground state.", "r²SCAN+U can choose the wrong magnetic order, or give one to a crystal that really has none."], "caution": "The crystal's structure or ground state is in some doubt; see the notes after the results.", "structure": {"cell": {"a": 9.301, "b": 3.493, "c": 6.697, "beta": 110.47}, "sites": [["Fe", "2a", 0, 0, 0], ["V", "4i", 0.1972, 0, 0.6591], ["O", "4i", 0.0396, 0, 0.7254], ["O", "4i", 0.305, 0, 0.4328], ["O", "4i", 0.3466, 0, 0.886]], "relaxed_in": "r²SCAN+U (U = 2.5 eV on Fe and 1 eV on V)", "starting_structure": "a calculated one from the Open Quantum Materials Database"}, "values": {"band_gap_eV": 1.99, "gap_type": "indirect, but nearly direct", "least_direct_gap_eV": 2.01, "sizes_of_the_largest_moments_within_atomic_spheres_μB": {"Fe": 3.38}}, "ground_state": {"method": "r²SCAN+U", "program": "dft", "energy_above_hull_meV_per_atom": 13, "band_gap_eV": 1.41, "magnetic_order": "antiferromagnetic", "kind_of_order_is_decided_in_this_method": false}, "notes_on_the_results": {"notes": ["The remaining notes are on the crystal's structure and ground state.", "The magnetic order is undecided, since the lowest states are too close to rank with confidence."]}, "run_times": {"this_property": ["HSE06 single point with band energies (18 atoms, 54 k-points, bands at 9 k-points, spin-polarised): 40 s on 16 vCPUs (AMD EPYC)."]}}